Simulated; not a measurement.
{"compound": "Hf(C8H13O3)4", "formula": "C32H52HfO12", "g_per_mol": 807.2, "ligands_with_charges_guessed_from_their_bond_lengths": {"C8H13O3": "CC([O-])=CC(=O)OC(C)(C)C, bound by 2 O in the start"}, "crystal": "This packing is hypothetical. The start is the measured structure of Zr(C8H13O3)4 (at 293 K, Urs et al., 2003, doi:10.1107/S1600536803002046; COD 2201852), with its Zr replaced by Hf. A real crystal of the compound, if there is one, may pack or join in another way, which would probably make it less volatile. As it's used here, it's in I4_1/a and is made of molecules, with 2 C32H52HfO12 in a primitive cell.", "method": "Plane-wave PAW DFT in VASP 6.6.1, at 520 eV, without spin–orbit coupling. rev-vdW-DF2 relaxed the crystal, with its cell and in its starting symmetry unless a mode at Γ proved clearly unstable, and the free molecule. r²SCAN-D4, r²SCAN+rVV10 and, in all but the dearest crystals, PBE0-D4 are single points on those structures. The compound is taken to stay this crystal and to evaporate whole: melting, other crystal forms, the loss of a ligand and decomposition weren't calculated, so a value doesn't show that it can be sublimed. Each molecule is in a cube that keeps it over 9 Å from its images, with a dipole correction. The crystal's k-mesh is 2×2×2 for its energies, in a primitive cell of 10.6×14.0×14.0 Å, and repeats over at least 10.5 Å for its relaxation. PBE0's exact exchange is cut off at 7 Å in both phases. No larger or smaller molecule was tried in the vapour. Every method shares rev-vdW-DF2's harmonic vibrations. The crystal has no thermal expansion or disorder, which overstates the entropy of sublimation and the pressure. The gas is ideal, with one conformer and any mirror image. Above its melting point the real pressure is the liquid's, which is lower. The vibrations come from finite differences, of 0.007 Å in the gas and 0.015 Å in the crystal, in a cell of 194 atoms at one k-point, with Phonopy and no dipole–dipole correction. Imaginary modes count as real, and none as under 8 cm⁻¹. By our own approximation, each group that can turn has a weak further spring, so that its entropy tends to a free rotor's and doesn't grow without limit.", "known_errors": ["In a check against measurements, rev-vdW-DF2 met our marks for enthalpies and temperatures, but missed our mark for changes between like compounds. They're mostly halides, carbonyls, cyclopentadienyls and β-diketonates, with no amide or alkoxide. Some vibrations, single points and gases' shapes were redone after its first scores.", "On 69 measured crystals the enthalpy's mean error was 13% in rev-vdW-DF2, 13% in r²SCAN-D4, 19% in r²SCAN+rVV10 and 11% in PBE0-D4, with biases of +8%, +3%, +17% and +3%. Part of that is the measurements', as two of one compound differ by 13% on average, in the 39 that have several. In rev-vdW-DF2 the change between 92 like pairs was off by 14 kJ/mol (81% of its mean size), with the right sign in 40 of the 53 changes of 10 kJ/mol or more.", "On 29, the kelvins at which a measured pressure is reached were off by 8%, 12%, 8% and 12%, in that order of methods, and the pressures by a mean 1.0, 1.6, 1.0 and 1.7 powers of ten. For the 16 metal-organics, hypothetical packings included, log10 of the calculated pressure over the measured one averaged +1.2, +1.9, +0.1 and +2.4, and 9 M(acac)3's entropies of sublimation were 12 to 20% too high, which r²SCAN+rVV10's high enthalpies offset.", "Hypothetical packings were off by 24% in 25 enthalpies and 15% in 6 temperatures, in rev-vdW-DF2. The worst temperature, ZrBr4's, was off by -44%.", "A second DFT program, our DFT code, repeated 44 early crystals' static energies on the same structures. It differed by a mean 1.5% in r²SCAN+rVV10, but was always lower in rev-vdW-DF2: by 4 to 7% for compounds with carbon, and by up to 18% for halides.", "In small crystals, 680 eV (six tested) or finer grids (five) moved the static energies by 0.6% at most. Another 3 Å on the least vacuum and the mesh's least repeat (eleven) moved them by up to 0.3%, or 2% in SbI3. A larger cell for the vibrations moved six crystals' entropies by up to 1.6%, and their lowest optical modes by up to 7%, but in 39 whose first cell had forces of over 0.04 eV/Å it moved the entropy by up to 6%, and in 17 of those a low mode by 10 to 58%. ", "For a random 30 early molecules of over 35 atoms, a longer search of the gas's shapes, from another seed, gained at most 0.6 kJ/mol (0.3% of the static energy). "], "spin": {"net_unpaired_electrons": "0", "about": "No other spin of the crystal's own molecule was calculated."}, "sublimation": [{"change": "Hf(C8H13O3)4, crystal → Hf(C8H13O3)4, gas", "static_energy_kJ_per_mol": {"rev-vdW-DF2": 197.8, "r²SCAN-D4": 175.1, "r²SCAN+rVV10": 207.1, "PBE0-D4": 165.9, "range": "41.2 kJ/mol, 22% of their mean size"}, "enthalpy_at_298_K_kJ_per_mol": {"rev-vdW-DF2": 193.7, "r²SCAN-D4": 170.9, "r²SCAN+rVV10": 202.9, "PBE0-D4": 161.7, "range": "41.2 kJ/mol, 23% of their mean size"}, "entropy_at_298_K_and_1_bar_J_per_mol_K": 317, "zero_point_change_kJ_per_mol": -5.2}], "vapour_pressure_over_the_crystal": {"°C": [25, 200, 250, 300], "log10_Pa": {"r²SCAN-D4": [-8.4, 2.6, 4.4, 5.8], "r²SCAN+rVV10": [-14.0, -0.9, 1.2, 2.9], "PBE0-D4": [-6.8, 3.6, 5.3, 6.7]}, "K_at_which_it_is_133_Pa_(1_Torr)": {"rev-vdW-DF2": 524, "r²SCAN-D4": 461, "r²SCAN+rVV10": 549, "PBE0-D4": 436, "range": "113 K, 23% of their mean size"}}, "parts_of_the_first_static_energy_kJ_per_mol": {"parting_the_rigid_molecules_in_rev-vdW-DF2": 202.7, "their_relaxing_in_the_gas_in_rev-vdW-DF2": -4.9, "the_D4_term_of_r²SCAN-D4": 117.4, "the_D4_term_of_PBE0-D4": 184.0}, "in_rev-vdW-DF2": {"mean_bonds_Å": {"relaxed_crystal": {"Hf–O": 2.181}, "gas": {"Hf–O": 2.178}}, "crystal": {"density_g_per_cm3": 1.506, "short_contacts_between_molecules_Å": {"O···H": 2.56, "H···H": 2.31, "C···H": 2.89}, "lowest_optical_modes_at_Γ_cm-1": "23 29 29 32 34 34 42 42 45 46 46 51", "space_group": "I4_1/a", "hall_symbol": "I 4bw -1bw", "cell_Å_and_degrees": [18.32, 18.32, 10.609, 90.0, 90.0, 90.0], "fractional_sites": "Hf 0.0000 0.5000 0.2500; O 0.9060 0.3789 0.5769; O 0.4434 0.9558 0.9217; O 0.0707 0.4151 0.3078; C 0.9546 0.4002 0.4887; C 0.0173 0.3545 0.4828; C 0.0725 0.3660 0.3960; C 0.1407 0.3204 0.4016; C 0.3578 0.9957 0.1550; C 0.2906 0.9247 0.9847; C 0.3013 0.8736 0.2033; C 0.3379 0.9207 0.1028; H 0.0221 0.3106 0.5515; H 0.1346 0.2731 0.4643; H 0.1560 0.3022 0.3063; H 0.6858 0.8547 0.9370; H 0.3848 0.0296 0.0834; H 0.3076 0.0235 0.1861; H 0.3939 0.9903 0.2373; H 0.2353 0.9431 0.0111; H 0.2859 0.8699 0.9426; H 0.3134 0.9621 0.9141; H 0.3373 0.8675 0.2858; H 0.2498 0.8989 0.2338; H 0.2890 0.8190 0.1652"}, "gas": {"Hf(C8H13O3)4": {"search": "The learned potential OrbMol-v2 relaxed 40 shaken starts, with any groups turned, and no other isomer tried. DFT relaxed the shape that it has in the crystal's start, and the potential's lowest. The first ended lower, by 0.6 kJ/mol.", "ligand_atoms_at_bonding_distance": "Hf has 8 O", "dipole_D": 0.0, "symmetry_within_0.3_Å": {"symmetry_number": 2}, "lowest_modes_cm-1": "8 10 10 20 27 32 32 35 39 49 51 57", "structure_Å": "Hf 0.000 0.000 0.000; O 3.556 -0.469 -2.668; O 3.453 -0.284 2.825; O -3.800 -2.354 0.008; O -3.209 3.107 -0.165; O 1.811 -0.554 -1.219; O 1.831 0.162 1.300; O -1.964 -1.056 0.316; O -1.679 1.448 -0.398; O 0.823 1.873 -0.491; O 0.384 -2.003 0.518; O -0.614 -0.441 -1.963; O -0.593 0.571 1.936; C 2.629 0.131 -1.885; C 2.455 -0.677 1.999; C -2.741 -1.659 -0.467; C -2.344 2.206 0.354; C 2.709 1.552 -1.897; C 2.231 -2.083 2.007; C -2.638 -1.680 -1.887; C -2.302 2.211 1.777; C 1.827 2.335 -1.174; C 1.236 -2.664 1.243; C -1.605 -1.043 -2.550; C -1.458 1.372 2.482; C 1.982 3.831 -1.133; C 1.071 -4.159 1.202; C -1.562 -1.007 -4.054; C -1.491 1.335 3.986; C 4.040 -2.536 -1.419; C 2.342 -2.529 -3.313; C 4.775 -2.126 -3.786; C 4.420 1.627 1.608; C 2.677 1.989 3.425; C 4.945 1.081 4.003; C -4.438 -1.046 1.995; C -2.919 -3.075 2.207; C -5.312 -3.347 1.494; C -4.022 1.955 -2.184; C -2.099 3.615 -2.319; C -4.408 4.392 -1.712; C 3.648 -1.946 -2.772; C 3.852 1.140 2.940; C -4.089 -2.434 1.461; C -3.411 3.239 -1.628; H 3.502 2.015 -2.480; H 2.881 -2.701 2.623; H -3.411 -2.200 -2.449; H -2.971 2.886 2.306; H 2.833 4.180 -1.732; H 1.057 4.306 -1.497; H 2.116 4.150 -0.087; H 1.802 -4.678 1.836; H 0.052 -4.425 1.522; H 1.180 -4.505 0.161; H -2.409 -1.536 -4.510; H -0.619 -1.452 -4.406; H -1.565 0.044 -4.388; H -2.226 2.034 4.406; H -0.490 1.571 4.381; H -1.731 0.311 4.315; H 3.244 -2.410 -0.675; H 4.246 -3.612 -1.538; H 4.956 -2.053 -1.044; H 2.500 -3.590 -3.559; H 2.050 -2.004 -4.236; H 1.527 -2.447 -2.584; H 5.701 -1.659 -3.420; H 4.962 -3.197 -3.951; H 4.507 -1.664 -4.747; H 3.649 1.670 0.830; H 4.844 2.635 1.742; H 5.228 0.958 1.272; H 2.239 1.543 4.332; H 3.045 2.995 3.683; H 1.896 2.079 2.660; H 5.766 0.427 3.676; H 5.348 2.089 4.181; H 4.543 0.691 4.950; H -3.572 -0.373 1.972; H -4.790 -1.135 3.035; H -5.249 -0.601 1.397; H -2.641 -4.026 1.725; H -3.232 -3.296 3.240; H -2.042 -2.418 2.231; H -6.136 -2.910 0.912; H -5.648 -3.483 2.533; H -5.069 -4.333 1.071; H -3.321 1.114 -2.127; H -4.300 2.112 -3.238; H -4.935 1.695 -1.625; H -1.647 4.487 -1.821; H -2.312 3.892 -3.364; H -1.381 2.786 -2.308; H -5.332 4.142 -1.169; H -4.662 4.591 -2.763; H -3.981 5.305 -1.273"}}}, "doubts": ["Some of these results are doubtful; see the notes after them."], "notes_on_the_results": {"doubts": ["Free Hf(C8H13O3)4 has 3 modes under 15 cm⁻¹ in size. Unless it's only a group's turning, such a mode swings too far in the harmonic model, and each may overstate the pressure two to four times."]}, "run_times": ["r²SCAN single point on a molecule, to choose its spin, in VASP (97 atoms): 163 s on 32 vCPUs (AMD EPYC).", "rev-vdW-DF2 relaxation of a crystal and its cell in VASP (194 atoms): 961 s on 16 vCPUs (AMD EPYC).", "rev-vdW-DF2 force constants of a crystal by finite differences in VASP, 3 runs (194 atoms): 2,922 to 5,680 s each on 16 vCPUs (AMD EPYC, Intel Xeon).", "phonons and free energies from the force constants, in Phonopy (194 atoms): 12 s on 4 vCPUs (Intel Xeon).", "single points on a crystal, up to r²SCAN+rVV10, in VASP (194 atoms): 3,558 s on 16 vCPUs (AMD EPYC).", "single points on a crystal, up to PBE0, in VASP (194 atoms): 20,766 s on 32 vCPUs (Intel Xeon).", "rev-vdW-DF2 single point on a molecule in its crystal's shape, in VASP (97 atoms): 330 s on 32 vCPUs (Intel Xeon).", "a search of a molecule's shapes, with the learned potential OrbMol-v2 (97 atoms): 908 s on 8 vCPUs (AMD EPYC).", "rev-vdW-DF2 relaxation of a molecule in VASP, 2 runs (97 atoms): 2,280 to 3,256 s each on 32 vCPUs (AMD EPYC).", "rev-vdW-DF2 force constants of a molecule by finite differences in VASP, 9 runs (97 atoms): 1,455 to 3,160 s each on 32 vCPUs (AMD EPYC, Intel Xeon).", "single points on a molecule, up to r²SCAN+rVV10, in VASP (97 atoms): 1,241 s on 32 vCPUs (Intel Xeon).", "single points on a molecule, up to PBE0, in VASP (97 atoms): 2,585 s on 32 vCPUs (AMD EPYC)."]}